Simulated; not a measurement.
{"step": "HF* → F* + H*", "covered_by": "F*, 21 in the cell, or 15.0 a nm²", "face": "Al₃Ti(110)", "about": "Part of a network of reactions for the thermal atomic layer deposition of Al3Ti on itself. The slab was cut from the crystal at rev-vdW-DF2's lattice (a = 3.833, c = 8.610 Å), and is 8.1 Å thick, with its lowest 57% of atoms held and Al outermost. In rev-vdW-DF2 it had the lowest surface energy of 23 endings of 9 low-index faces that aren't polar, each in its smallest cell, at chemical potentials midway between those of the film's equilibria with its two neighbouring solids. In rev-vdW-DF2's tests of this slab with Cl, CO and an adatom, a finer k-mesh than the energies' moved an energy of adsorption by up to 0.03 eV (1.9%), a wider cell (where the site was the same) by 0.007 eV (0.5%), and more held layers by 0.07 eV (4.5%), where the percentages are of those energies' mean size.", "method": "Plane-wave PAW DFT in our DFT code. rev-vdW-DF2 made the structures and vibrations, from starts that learned potentials proposed, and r²SCAN+rVV10, optB88-vdW and RPBE are single points on those structures. optB88-vdW is close kin to rev-vdW-DF2, so their agreement shows little. RPBE has no dispersion, so it binds large fragments too weakly, to the slab and to each other. A star marks what is adsorbed. Energies are electronic, with no zero-point energy unless they say so. PET-MAD ran with D3 dispersion. The slab is Al66Ti18, with its lowest 48 atoms held, in a cell of 1.40 nm² by 25 Å, with a dipole correction. Its k-mesh is 2×2 shifted for structures and 3×3 shifted for energies, which are extrapolated from a Gaussian smearing of 0.2 eV. Each energy had a search for lower electronic states. rev-vdW-DF2's also tested for a magnet, and the other methods have spin only where it found one. In a bond or a structure the slab's atoms are marked (s) and the layer's (l), and z is from the slab's highest atom under the layer alone. Atoms count as bonded within 1.22 times the sum of their covalent radii plus 0.1 Å, and hollows of different stacking aren't told apart. Wavenumbers are with the slab held still, so by the reduced mass the stretch of a bond to one of its atoms is too low, by up to about half where that atom is much the lighter. The layer is held still too, so the stretch of a heavy atom's bond to one of its light atoms can be several times too low. The layer's copies are spectators, and whatever the equation names is added to them. Every structure has that same count, which stay whole on the slab but are arranged anew, and its energy is taken against the layer alone, as its own search arranged it, which needn't be the lowest way. What is added can squeeze the spectators into the rest of a small cell, which can cost more than on a wide face at this coverage. Only a metal atom that is added, bare or in a complex, may bond to spectators, and not if one of its ligands is their like. Any other bond to one counts as another species, and so as another step. Whether such a layer would form, or last at a process's temperature, isn't tested here. Each reactant and product is at its lowest found, in a cell of its own with the whole layer.", "the_layer_alone_in_rev-vdW-DF2": {"copies_by_their_bonds": {"F to 2 Al": 16, "F to 1 Al and 1 Ti": 4, "F to 2 Al and 1 Ti": 1}, "it_rebuilds_the_face": "It moves atoms of the slab by up to about 1.3 Å."}, "search": "The learned potential PET-MAD began 18 scans and 40 guesses with the bonds half made, tried tops in 112 further arrangements of the spectators, and refined the lowest. DFT tried 2 of its lowest paths, and a lower one may exist. Moves between sites, of the spectators too, are taken to be faster than the step.", "known_errors": ["Against 15 barriers of small molecules on Ru, Rh, Ir and NiAl, derived from measurements (three are those of functionals that match molecular beams, one of them RPBE), the mean absolute error was 0.41 eV (46% of the mean size) in rev-vdW-DF2, 0.50 (55%) in r²SCAN+rVV10, 0.35 (39%) in optB88-vdW and 0.16 (18%) in RPBE. On average rev-vdW-DF2 put the 7 from the gas 0.56 eV (77%) too low, the 5 splittings on the surface 0.29 eV (31%) too low and the 3 recombinations 0.28 eV (22%) too high. In rev-vdW-DF2, 29 differences between them of over 0.2 eV (0.87 on average) were 58% off, and 86% had the right sign. So rev-vdW-DF2 missed our pass mark (0.2 eV and 25%, with differences under 50% off and 85% right in sign). RPBE met it. Trends between faces are barely tested. No measured case had a halogen, a precursor or a large ligand, or was on Mo or a silicide.", "That check is of clean faces. Among spectators only two values were checked, water's binding among O on Ru and CO's barrier to burning among O on Rh (with 0.44 of a layer, against the measured 0.5), and the mean absolute error was 0.18 eV (20% of the mean size) in rev-vdW-DF2, 0.33 (37%) in r²SCAN+rVV10, 0.18 (21%) in optB88-vdW and 0.27 (30%) in RPBE. These are too few for a pass.", "A lower arrangement may exist. A fragment that is no step's reactant has seldom had such a start.", "Of 161 random states and tops on covered faces, a search twice as long from another seed found one lower by over 0.1 eV for 29 (18%), by 1.12 eV at most, and only a higher one for 25. It found one for 1 of the 2 that had none.", "In 14 random cases with no spin in the narrower cells, VASP's r²SCAN+rVV10 gave the saddles' heights over their two ends within 0.008 eV of this program's on average (1.0% of their mean size), and 0.04 eV at worst."], "outcome": "The top is a saddle that was converged on DFT's forces, with a negative curvature along its mode. DFT relaxations from its two sides gave the structures before and after it. Those could stop at 0.05 eV/Å, so either may be a shelf and no true minimum. The saddle's mode hardly changes the reacting F–H distance, so it's mainly another motion, such as a turn, a slide or an approach to the slab.", "top_above_the_reactants_eV": {"covered": {"r²SCAN+rVV10": 1.73, "optB88-vdW": 1.56, "RPBE": 2.02}, "clean": {"rev-vdW-DF2": 0.15, "r²SCAN+rVV10": 0.13, "optB88-vdW": 0.16, "RPBE": 0.29}}, "top_above_the_free_molecule_eV": {"covered": {"r²SCAN+rVV10": 1.47, "optB88-vdW": 1.31, "RPBE": 2.0, "signs": "agree"}, "clean": {"rev-vdW-DF2": -0.11, "r²SCAN+rVV10": -0.14, "optB88-vdW": -0.11, "RPBE": 0.16}}, "top_above_the_products_eV": {"covered": {"r²SCAN+rVV10": 3.55, "optB88-vdW": 3.3, "RPBE": 3.13}, "clean": {"rev-vdW-DF2": 1.54, "r²SCAN+rVV10": 1.62, "RPBE": 1.38}}, "reaction_energy_eV": {"covered": {"rev-vdW-DF2": -1.59, "r²SCAN+rVV10": -1.81, "optB88-vdW": -1.74, "RPBE": -1.11, "range": "0.70 eV, 45% of their mean size (0.22 eV without RPBE)", "signs": "agree"}, "clean": {"rev-vdW-DF2": -1.39, "r²SCAN+rVV10": -1.49, "optB88-vdW": -1.47, "RPBE": -1.09}}, "rise_of_the_top_from_the_clean_face_eV": {"r²SCAN+rVV10": 1.61, "RPBE": 1.84, "signs": "agree"}, "rates": {"about": "By transition-state theory, at kT/h over the highest in free energy of the top and the two sides, with no tunnelling, diffusion or count of equivalent paths. Where two fragments meet, a constant is per site, and is to be multiplied by both coverages. The adsorbate's atoms vibrate harmonically on a rigid slab, with imaginary modes and those under 50 cm⁻¹ raised to that, which understates the entropy of what is loosely bound. They leave out the layer's own vibrations and the entropy of its arrangements.", "°C": [200, 300, 400], "forward": {"rev-vdW-DF2_zero_point_change_to_the_top_eV": -0.04, "rev-vdW-DF2_prefactor_over_the_top_at_300_°C_per_s": "2.1e+11", "log10_rate_constant_per_s": {"rev-vdW-DF2": [-5.6, -2.6, -0.6], "r²SCAN+rVV10": [-6.6, -3.5, -1.4], "optB88-vdW": [-4.8, -2.0, -0.1], "RPBE": [-9.7, -6.0, -3.5], "range": [4.9, 4.0, 3.4], "range_without_RPBE": [1.8, 1.5, 1.3]}}, "backward": {"rev-vdW-DF2_zero_point_change_to_the_top_eV": 0.02, "rev-vdW-DF2_prefactor_over_the_top_at_300_°C_per_s": "1.1e+13", "log10_rate_constant_per_s": {"rev-vdW-DF2": [-21.6, -15.5, -11.2], "r²SCAN+rVV10": [-25.0, -18.3, -13.7], "optB88-vdW": [-22.3, -16.1, -11.8], "RPBE": [-20.6, -14.7, -10.5], "range": [4.4, 3.6, 3.2], "range_without_RPBE": [3.4, 2.8, 2.5]}}, "from_the_gas": {"about": "Of an ideal gas that is trapped at every collision, and then either leaves or takes this step, on 15 sites a nm². It assumes a free way to where the path begins, which may be a ready hole in the layer, so the real chance may be orders of magnitude lower.", "collisions_per_site_and_s_at_10_Pa": [18000.0, 16000.0, 15000.0], "log10_chance_per_collision_if_the_way_in_is_free": {"rev-vdW-DF2": [-18.0, -15.3, -13.4], "r²SCAN+rVV10": [-18.6, -15.8, -13.8], "optB88-vdW": [-16.8, -14.3, -12.6], "RPBE": [-24.2, -20.4, -17.8], "range": [7.4, 6.1, 5.2], "range_without_RPBE": [1.8, 1.5, 1.2]}}}, "in_rev-vdW-DF2": {"apart": {"HF*": "it lies clear of the slab", "F*": "F to 2 Al", "H*": "H to 1 Al and 1 Ti"}, "along_the_path": {"before": {"eV_against_the_top_on_the_structures_mesh": -0.57, "parting_F1–H2_Å": 0.94, "bonded": "it lies clear of the slab"}, "top": {"eV_against_the_top_on_the_structures_mesh": 0.0, "parting_F1–H2_Å": 1.01, "bonded": "F to 1 Al"}, "after": {"eV_against_the_top_on_the_structures_mesh": -2.04, "parting_F1–H2_Å": 2.73, "bonded": "F to 2 Al; H to 2 Al and 1 Ti"}}, "at_the_top": {"bonds_to_the_slab_Å": {"F1–Al(s)": [2.16]}, "own_bonds_Å": {"F1–H2": 1.01}, "bader_charge_e": -0.26, "bader_charges_e": {"F1": -0.75, "H2": 0.49}, "work_function_eV": {"the_layer_alone": 4.83, "with_it": 4.82}, "wavenumbers_cm-1": "101i 180 231 573 766 2446", "to_the_nearest_spectators_Å": ["H2–F(l) 2.41", "H2–F(l) 2.49", "F1–F(l) 2.50"]}}, "doubts": ["Some of these results are doubtful; see the notes after them."], "notes_on_the_results": {"doubts": ["HF*, with the layer, moves an atom of the slab by about 1.57 Å, so it doesn't simply lie on the face as that was cut.", "In rev-vdW-DF2 2 of 5 starts of F* didn't stay as they were. The lowest of those moved an atom of the surface by 1.9 Å, 0.37 eV below the given state, which may be short-lived.", "H*, with the layer, moves an atom of the slab by about 1.3 Å, so it doesn't simply lie on the face as that was cut.", "The top, with the layer, moves an atom of the slab by about 1.57 Å, so it doesn't simply lie on the face as that was cut."]}, "run_times": ["a search for a fragment's layers with the learned potential PET-MAD (114 atoms): 4,804 s on 16 vCPUs (AMD EPYC).", "anneals by molecular dynamics, and relaxations with a learned potential, and not DFT (105 atoms): 137 s on one shared H100.", "relaxations with a learned potential, and not DFT (105 atoms): 3 s on one shared H100.", "rev-vdW-DF2 relaxation of a slab in our DFT code, 5 runs (105 atoms): 86 to 178 s each on 16 vCPUs (AMD EPYC, Intel Xeon).", "rev-vdW-DF2 single point on a slab in our DFT code, with a search for lower electronic states, 4 runs (105 to 107 atoms): 32 to 248 s each on 16 vCPUs (AMD EPYC, Intel Xeon).", "a search for a fragment's poses with the learned potential PET-MAD (86 atoms): 90 s on 16 vCPUs (AMD EPYC).", "a search for a step's saddles with the learned potential PET-MAD, 2 runs (86 to 107 atoms): 572 to 2,682 s each on 16 vCPUs (AMD EPYC).", "a search for a fragment's poses among spectators with the learned potential PET-MAD (107 atoms): 964 s on 16 vCPUs (AMD EPYC).", "rev-vdW-DF2 search for a saddle and its ends in our DFT code, with the learned potential PET-MAD choosing the steps (107 atoms): 995 s on 16 vCPUs (AMD EPYC).", "r²SCAN+rVV10 single point on a slab in our DFT code, with a search for lower electronic states, 2 runs (105 to 107 atoms): 115 to 209 s each on 16 vCPUs (AMD EPYC, Intel Xeon).", "optB88-vdW single point on a slab in our DFT code, with a search for lower electronic states, 2 runs (105 to 107 atoms): 42 to 43 s each on 16 vCPUs (AMD EPYC).", "RPBE single point on a slab in our DFT code, with a search for lower electronic states, 2 runs (105 to 107 atoms): 28 to 32 s each on 16 vCPUs (AMD EPYC).", "rev-vdW-DF2 force constants of an adsorbate by finite differences in our DFT code (107 atoms): 346 s on 16 vCPUs (Intel Xeon)."]}